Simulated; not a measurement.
{"formula": "C11H10BrNO2", "space_group": "P2_1", "property": "spin–orbit splittings at the band edges", "method": {"name": "r²SCAN with spin–orbit coupling", "program": "dft", "known_error": "In our tests on 11 semiconductors with no atom heavier than tellurium, r²SCAN's split-off energies were typically 5% under the measured ones (in Carrier and Wei, arXiv:cond-mat/0403409), while its gaps are usually too narrow, and its spin splittings have had only one test against measurement (Sakano et al., arXiv:1205.3005)."}, "notes": ["The bands, and so the gap, were made self-consistent with spin–orbit coupling, with no atom moved.", "Coordinates of k are in the reciprocal axes of the conventional cell.", "The remaining notes are on the crystal's structure and ground state.", "In a crystal of molecules, the gap in r²SCAN+rVV10 was typically 35 to 45% narrower than by G₀W₀ in our tests."], "caution": "The crystal's structure or ground state is in some doubt; see the notes after the results.", "values": {"r²SCAN_gap_without_the_coupling_eV": 3.1, "r²SCAN_gap_with_the_coupling_eV": 3.07, "valence_top_at": "near k = (0.49, 0, 0.5)", "conduction_bottom_at": "near k = (0, 0.38, 0.5)", "valence_spin_splitting_meV": 1, "valence_spin_splitting_coefficient_α_eV_Å": "under 0.05", "conduction_spin_splitting_meV": 0}, "structure": {"cell": {"a": 4.479, "b": 7.444, "c": 14.768, "beta": 89.85}, "sites": [["C", "2a", 0.0447, 0, 0.1969], ["C", "2a", 0.0721, 0.2719, 0.1138], ["C", "2a", 0.1076, 0.8585, 0.2644], ["C", "2a", 0.0847, 0.05, 0.7049], ["C", "2a", 0.1445, 0.7074, 0.9455], ["C", "2a", 0.139, 0.9074, 0.551], ["C", "2a", 0.1713, 0.1675, 0.1862], ["C", "2a", 0.1763, 0.4365, 0.861], ["C", "2a", 0.2028, 0.0697, 0.6086], ["C", "2a", 0.2745, 0.5385, 0.9332], ["C", "2a", 0.2652, 0.2545, 0.8297], ["H", "2a", 0.0967, 0.3714, 0.449], ["H", "2a", 0.1459, 0.5011, 0.2963], ["H", "2a", 0.0892, 0.1829, 0.5762], ["H", "2a", 0.1664, 0.4045, 0.1037], ["H", "2a", 0.2146, 0.7884, 1.0024], ["H", "2a", 0.2208, 0.9224, 0.4821], ["H", "2a", 0.2177, 0.9546, 0.7437], ["H", "2a", 0.3425, 0.2148, 0.2322], ["H", "2a", 0.4403, 0.1022, 0.609], ["H", "2a", 0.4463, 0.492, 0.979], ["O", "2a", 0.2932, 0.8563, 0.3242], ["O", "2a", 0.4525, 0.1537, 0.8609], ["N", "2a", 0.0873, 0.2176, 0.7546], ["Br", "2a", 0.3427, 0.6897, 0.5975]], "relaxed_in": "r²SCAN+rVV10", "starting_structure": "a measured one from the Crystallography Open Database"}, "ground_state": {"method": "r²SCAN+rVV10", "program": "dft", "energy_above_hull_meV_per_atom": 220, "magnetic_order": "none"}, "notes_on_the_results": {"notes": ["Without the coupling, neither edge is a threefold level that lies clear of the other bands, so no split-off energy is given.", "Spins at the valence edge: the band's two branches lie within 1 meV of each other. Near the zone-boundary point k = (0.5, 0, 0.5) they have no splitting that is linear in k, or one with a coefficient under 0.05 eV Å. The fit gives about 0.047, which is too small to be resolved here.", "Spins at the conduction edge: the band's two branches lie within 1 meV of each other. The edge lies 0.106 Å⁻¹ from the zone-boundary point k = (0, 0.5, 0.5), where time reversal makes them meet, and 13 meV lower than the band there. That is more than the splitting, so the edge has been moved by something else, and no linear coefficient describes it.", "The remaining notes are on the crystal's structure and ground state.", "Its volume ends 8% smaller and its cell's a ends 7% shorter than in the measured structure from which it began. The calculation leaves out thermal and zero-point expansion."]}, "run_times": {"this_property": ["r²SCAN single point, 2 runs (50 atoms): 11 s (24 k-points) and 19 s (80 k-points) on 16 vCPUs.", "r²SCAN single point with band energies, 3 runs (50 atoms, 24 k-points): from 17 s (bands at 33 k-points) to 21 s (bands at 52 k-points) on 16 vCPUs (AMD EPYC), summing to 58 s.", "r²SCAN+SOC single point with band energies (50 atoms, 24 k-points, with a search for the band edges over many further k-points): 1.7 min on 16 vCPUs (AMD EPYC).", "Together these used 50 vCPU-minutes."]}}